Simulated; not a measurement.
{"formula": "CaBi4Ti4O15", "space_group": "Cmc2_1", "property": "refractive index and optical absorption", "method": {"name": "r²SCAN with spin–orbit coupling, by independent particles, with the shift that would give HSE06's gap without the coupling, and without excitons, local fields or phonons", "program": "dft", "known_error": "In our tests it missed 15 measured gaps of compounds of Tl, Pb or Bi by 0.4 eV on average, mostly too low, and eight refractive indices were 4% too high."}, "notes": ["Each transition is smeared by 0.1 eV, which limits how well an onset is placed.", "The onsets share the error of HSE06's gap. In our tests on 25 oxides of early transition metals to which it gave 2 to 4 eV, HSE06 missed the measured gap, mostly an edge of absorption, by 0.4 eV on average, and was usually too wide.", "The remaining notes are on the crystal's structure and ground state.", "With spin–orbit coupling a gap in r²SCAN is usually too narrow, so it needn't be nearer the real one than the gap without."], "caution": "The crystal's structure or ground state is in some doubt; see the notes after the results.", "structure": {"cell": {"a": 40.844, "b": 5.415, "c": 5.464}, "sites": [["Ca", "4a", 0, 0.2398, -0.0003], ["Bi", "8b", 0.1012, 0.2452, 0.0219], ["Bi", "8b", 0.2188, 0.2723, 0.0447], ["Ti", "8b", 0.046, 0.2549, 0.4756], ["Ti", "8b", 0.1511, 0.2508, 0.4742], ["O", "4a", 0, 0.3292, 0.4262], ["O", "8b", 0.0385, 0.0395, 0.7285], ["O", "8b", 0.0528, 0.4534, 0.1484], ["O", "8b", 0.0934, 0.1864, 0.4277], ["O", "8b", 0.1369, 0.4862, 0.7195], ["O", "8b", 0.1467, 0.0318, 0.1765], ["O", "8b", 0.1936, 0.3063, 0.4648], ["O", "8b", 0.2501, 0.4895, 0.7676]], "relaxed_in": "r²SCAN", "starting_structure": "a guess, made by putting other elements into another crystal's structure, and relaxing or resizing it with learned potentials"}, "values": {"refractive_index_at_long_wavelengths": 2.37, "electronic_permittivity": 5.61, "refractive_index_at_589_nm": 2.46, "refractive_index_at_589_nm_by_polarisation": {"along a": 2.45, "along b": 2.5, "along c": 2.43}, "birefringence_at_long_wavelengths": 0.062, "birefringence_at_589_nm": 0.074, "abbe_number": 20, "onset_of_direct_absorption_at_1_per_μm_eV": 4.06, "onset_above_band_gap_eV": 0.26, "onset_of_direct_absorption_at_10_per_μm_eV": 4.34, "direct_absorption_at_589_nm_per_μm": 0, "efficiency_of_an_ideal_solar_cell_0.5_μm_thick_by_direct_absorption_percent": 0.0}, "ground_state": {"method": "r²SCAN", "program": "dft", "energy_above_hull_meV_per_atom": 0, "magnetic_order": "none"}, "notes_on_the_results": {"notes": ["Every transition is moved up by 1.11 eV, which without the coupling would make the least direct gap 4.04 eV, as in HSE06. The coupling narrows r²SCAN's least direct gap by 0.15 eV, to 2.79 eV, which the shift makes 3.90 eV. It narrows r²SCAN's band gap by 0.15 eV, and the same change turns the 3.95 eV in HSE06 into 3.79 eV.", "Some polarisation reaches 1 per μm at 4.00 eV, and at 4.12 eV all of them do, a spread of 0.11 eV. By axis, it is first reached at 4.00 eV along a, 4.04 eV along b and 4.12 eV along c.", "Up to 11 eV, the mean ε₂, smoothed by 0.1 eV, has peaks of 9.6 at 5.7 eV and 6.8 at 8.6 eV.", "Without the coupling, by the same functional and shift, absorption would reach 1 per μm at 4.19 eV, which is 0.24 eV above its band gap of 3.95 eV; the spread between polarisations would be 0.19 eV; the index at 589 nm would be 2.42; the Abbe number would be 22.7; a film's efficiency would be 0.0%.", "HSE06's own gap with the coupling is 3.56 eV, where this spectrum takes 3.79.", "The remaining notes are on the crystal's structure and ground state.", "The ground state's band edges weren't searched for again with spin–orbit coupling, so its gap with that may be too wide.", "Without spin–orbit coupling, a wide gap in r²SCAN of an oxide of Bi is typically within about 10% of the measured edge of absorption."]}, "run_times": {"this_property": ["r²SCAN single point (48 atoms, 25 k-points): 95 s on 4 vCPUs (Intel Xeon).", "HSE06 single point with band energies (48 atoms, 25 k-points, bands at 7 k-points): 2.5 min on 32 vCPUs (Intel Xeon).", "r²SCAN+SOC single point with band energies (48 atoms, 25 k-points, with a search for the band edges over many further k-points): 74 s on 16 vCPUs (AMD EPYC).", "r²SCAN+SOC single point with independent-particle optics (48 atoms, 72 k-points, 576-point k-mesh for the optics, 784 bands): 51 min on 16 vCPUs (Intel Xeon).", "r²SCAN single point with independent-particle optics, 2 runs (48 atoms, 392 bands): 2.3 min (30 k-points, k·p interpolation between the k-points) and 7.0 min (72 k-points, 576-point k-mesh for the optics) on 16 vCPUs (Intel Xeon).", "Together these used 18 vCPU-hours."]}}